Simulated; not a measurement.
{"subject": "Diffusion of O along the coincidence interface of Mo(001) with TiN(001)", "series": ["Solutes and the host's own atoms diffusing along the coincidence interface of Mo(001) with TiN(001), in which the moving element changes", "Diffusion of O along interfaces of Mo (bcc), in which the liner or cap changes"], "method": "Plane-wave PAW r²SCAN, at a cutoff of 540 eV, with no spin–orbit coupling, zero-point energy, tunnelling or entropy. The periodic cell has 146 sites and one defect, 8.9 Å from its images. Its size is fixed, as are the atoms at its second interface, 15.0 Å away through the Mo and 8.6 Å on the other side. The perfect crystal's cell has 128 sites, and meshes that are about as dense. A learned potential proposed the defect's forms and the hops between them, some of several atoms at once, from 4.5 Å into the Mo, where heights are negative, to 1.0 Å beyond the interface. The guest wasn't tried on the sites of the TiN or inside that, where it may lie lower. An optimiser of ours then relaxed on r²SCAN's forces the forms that might be lowest, and the forms and saddles of the lowest routes, aiming at 0.03 eV/Å, on 5 k-points and with a Gaussian smearing of 0.25 eV. Those runs had no spin. For some lesser hop it found only a path that stays under the route's top, and no saddle. Hops in which atoms pass from site to site in a ring round the cell were left out. Each relaxed hop was traced from end to end, in steps that move no atom by more than about 1 Å, so a short one may have no points but its ends and its top. No frequencies were calculated. Each energy is a single point on 33 k-points, with a search for lower electronic states, extrapolated from a smearing of 0.15 eV. There the program solves a few k-points and interpolates to the rest, and the search's trials take a coarser mesh. The other methods are such single points on r²SCAN's deciding structures, on 33 k-points, scaled to their own volume of Mo: PBEsol (510 eV, lengths × 0.9932) and RPBE (510 eV, lengths × 1.008). Lengths, charges and moments are r²SCAN's. A route is a chain of hops that carries O on without end, at least partly along the named direction, and its migration barrier is its highest point over that defect's lowest form. Each activation energy counts from the lowest state in its own cell, so where the interface binds the mover it can have a higher one than the crystal and still carry more. An activation energy adds the cost of forming that defect from the lowest state of O in the same cell, with the host's atoms taken from or given to the perfect crystal. O was made to travel only as an interstitial.", "known_errors": "In random cases without a gap, a second search, twice as hard and on another potential, changed the easiest direction's value by 0.03 eV on average (2% of the mean value), and by over 0.1 eV in 4 of 32, and the other direction's by 0.02 eV on average (1% of the mean value), and by over 0.1 eV in 3 of 32. In tests, mostly of metals' grain boundaries, a new search in a cell of about twice the area changed the easiest direction's value by 0.15 eV on average (8% of the mean value), and by over 0.1 eV in 7 of 12, and the other direction's by 0.13 eV on average (6% of the mean value), and by over 0.1 eV in 3 of 11. One ordered boundary or interface at 0 K isn't a real one, which is more disordered and has many routes.", "lab_check": "This sort missed its lab check, of activation energies along wires' interfaces. Differences between liners or caps were off by 0.39 eV, or 128% of their measured size. Real liners and caps are often amorphous, and ours are crystals.", "clean_interface": {"method": "r²SCAN", "surface_cells_of_wire_and_partner": [8, 9], "angle_between_their_shortest_lattice_vectors_deg": 45.0, "wire_strain_percent": 0, "partner_principal_strains_percent": [-0.7, -0.7], "wire_thickness_A": 15.0, "partner_thickness_A": 8.7, "wire_atoms_in_a_full_layer": 8, "wire_atoms_added_at_the_interface": 2, "wires_outer_layers": [{"atoms": 10, "spacing_from_the_partners_first_layer_A": 2.23}], "pairs_across_the_interface": {"Mo-N": {"shortest_A": 2.03, "within_2.7_A": {"pairs_per_nm2": 11.3, "mean_A": 2.19}}, "Mo-Ti": {"shortest_A": 2.56, "within_3.77_A": {"pairs_per_nm2": 46.6, "mean_A": 3.04}}}, "work_of_separation_J_m2": 2.38, "parted_face": "The faces keep the interface's own arrangement or number of atoms, so they aren't both perfect.", "work_of_adhesion_against_a_perfect_face_J_m2": 2.26, "work_of_parting_one_layer_within_the_wire_J_m2": 4.89, "found_by": "learned potentials' searches over translations and the number of the wire's atoms, with the lowest forms relaxed in r²SCAN. The orientation and termination were chosen, and the interface was kept sharp."}, "doubts": ["Some of these results are doubtful; see the notes after them."], "in_the_perfect_crystal": [{"defect": "O on a site", "searched": {"PET-MAD": {"starts": 5, "forms": 1}, "r²SCAN": {"forms": 1}}, "forms": [{"form": "A", "O": {"neighbours_A": {"Mo": [2.03, 2.18, 2.19, 2.19, 2.19]}, "next_atom_beyond_those_A": 3.43, "Voronoi_volume_A3": 13.4, "from_the_nearest_Mo_site_A": 1.3, "Bader_charge_e": -1.2}, "over_the_lowest_form_eV": {"r²SCAN": 0.0}}], "lowest_form_over_the_lowest_state_of_O_here_eV": {"r²SCAN": 0.33, "PBEsol": 0.28, "RPBE": 0.25}}, {"defect": "O as an interstitial", "searched": {"PET-MAD": {"starts": 22, "forms": 2, "paths": 24}, "r²SCAN": {"forms": 1, "paths": 1, "further_tops_looked_at": 3}}, "forms": [{"form": "A", "O": {"neighbours_A": {"Mo": [1.93, 1.93, 2.19, 2.22, 2.27, 2.31]}, "next_atom_beyond_those_A": 3.49, "Voronoi_volume_A3": 9.8, "Bader_charge_e": -1.29}, "over_the_lowest_form_eV": {"r²SCAN": 0.02}}], "lowest_form_over_the_lowest_state_of_O_here_eV": {"r²SCAN": 0.0, "PBEsol": 0.0, "RPBE": 0.0}, "main_hops": [{"hop": 1, "between_forms": ["A", "A"], "atoms_that_move_A": [["O", 1.63]], "O_at_the_top": {"neighbours_A": {"Mo": [1.95, 1.96, 1.97, 1.97]}, "next_atom_beyond_those_A": 2.86, "Voronoi_volume_A3": 10.2, "Bader_charge_e": -1.24}, "top_over_its_two_ends_eV": {"r²SCAN": [-0.02, -0.02]}, "top_over_the_lowest_form_eV": {"r²SCAN": 0.0}}], "lowest_route_in_any_direction": {"hops_in_a_repeat": 2, "repeat_A": 3.15, "highest_hop": 1, "migration_barrier_eV": {"r²SCAN": 0.02, "PBEsol": 0.07, "RPBE": 0.1}}}], "at_the_interface": [{"defect": "O on a site", "searched": {"PET-MAD": {"starts": 29, "forms": 17}, "r²SCAN": {"forms": 2}}, "forms": [{"form": "A", "O": {"height_A": -1.18, "neighbours_A": {"Ti": [1.94], "Mo": [2.12, 2.12, 2.12]}, "next_atom_beyond_those_A": 2.67, "Voronoi_volume_A3": 13.1, "from_the_nearest_Mo_site_A": 1.29, "Bader_charge_e": -1.24}, "over_the_lowest_form_eV": {"r²SCAN": 0.0}}, {"form": "B", "O": {"height_A": -0.94, "neighbours_A": {"Ti": [2.1], "Mo": [2.12, 2.2, 2.22, 2.24, 2.4]}, "next_atom_beyond_those_A": 2.76, "Voronoi_volume_A3": 10.7, "from_the_nearest_Mo_site_A": 2.03, "Bader_charge_e": -1.3}, "host_atoms_well_off_their_sites": 1, "over_the_lowest_form_eV": {"r²SCAN": 0.09}}], "lowest_form_over_the_lowest_state_of_O_here_eV": {"r²SCAN": 0.0, "PBEsol": 0.0, "RPBE": 0.0}}, {"defect": "O as an interstitial", "searched": {"PET-MAD": {"starts": 167, "forms": 79, "paths": 1903}, "r²SCAN": {"forms": 38, "paths": 42, "further_tops_looked_at": 82}}, "forms": [{"form": "A", "O": {"height_A": -0.91, "neighbours_A": {"Mo": [2.05, 2.19, 2.2, 2.21], "Ti": [2.15]}, "next_atom_beyond_those_A": 2.62, "Voronoi_volume_A3": 10.6, "Bader_charge_e": -1.25}, "over_the_lowest_form_eV": {"r²SCAN": 0.0}}, {"form": "B", "O": {"height_A": -0.92, "neighbours_A": {"Mo": [2.05, 2.19, 2.2, 2.2], "Ti": [2.15]}, "next_atom_beyond_those_A": 2.61, "Voronoi_volume_A3": 10.6, "Bader_charge_e": -1.25}, "over_the_lowest_form_eV": {"r²SCAN": 0.01}}, {"form": "C", "O": {"height_A": -0.93, "neighbours_A": {"Mo": [2.05, 2.17, 2.2, 2.2], "Ti": [2.17]}, "next_atom_beyond_those_A": 2.62, "Voronoi_volume_A3": 10.6, "Bader_charge_e": -1.25}, "over_the_lowest_form_eV": {"r²SCAN": 0.04}}, {"form": "D", "O": {"height_A": -2.56, "neighbours_A": {"Mo": [2.14, 2.17, 2.18, 2.2, 2.2, 2.33, 2.72]}, "next_atom_beyond_those_A": 3.4, "Voronoi_volume_A3": 10.6, "Bader_charge_e": -1.27}, "over_the_lowest_form_eV": {"r²SCAN": 0.67}}, {"form": "E", "O": {"height_A": -1.42, "neighbours_A": {"Mo": [2.06, 2.13, 2.14, 2.2, 2.29]}, "next_atom_beyond_those_A": 2.74, "Voronoi_volume_A3": 11.7, "Bader_charge_e": -1.26}, "atoms_between_sites": ["Mo", "Mo", "O"], "host_atoms_well_off_their_sites": 1, "over_the_lowest_form_eV": {"r²SCAN": 1.07}}], "lowest_form_over_the_lowest_state_of_O_here_eV": {"r²SCAN": 0.18, "PBEsol": 0.04, "RPBE": 0.19}, "main_hops": [{"hop": 1, "between_forms": ["E", "B"], "atoms_that_move_A": [["O", 1.64]], "O_at_the_top": {"height_A": -1.42, "neighbours_A": {"Mo": [2.06, 2.13, 2.14, 2.2, 2.29]}, "next_atom_beyond_those_A": 2.74, "Voronoi_volume_A3": 11.7, "Bader_charge_e": -1.26}, "top": "Its higher end, as no barrier was found between the two.", "top_over_its_two_ends_eV": {"r²SCAN": [0.0, 1.06]}, "top_over_the_lowest_form_eV": {"r²SCAN": 1.07}}, {"hop": 2, "between_forms": ["E", "D"], "atoms_that_move_A": [["O", 1.68], ["Mo", 0.85]], "O_at_the_top": {"height_A": -2.17, "neighbours_A": {"Mo": [1.98, 1.99, 2.13, 2.27]}, "next_atom_beyond_those_A": 2.53, "Voronoi_volume_A3": 11.4, "Bader_charge_e": -1.23}, "top_over_its_two_ends_eV": {"r²SCAN": [0.38, 0.78]}, "top_over_the_lowest_form_eV": {"r²SCAN": 1.45}}], "lowest_route_along_[010]": {"hops_in_a_repeat": 6, "repeat_A": {"[010]": 6.3, "[-100]": 6.3}, "highest_hop": 2, "migration_barrier_eV": {"r²SCAN": 1.45, "PBEsol": 1.23, "RPBE": 1.29}}, "lowest_route_along_[-100]": {"hops_in_a_repeat": 6, "repeat_A": {"[010]": 6.3, "[-100]": 6.3}, "highest_hop": 2, "migration_barrier_eV": {"r²SCAN": 1.45, "PBEsol": 1.23, "RPBE": 1.29}}}], "result": {"in the perfect crystal": {"carried_in_r²SCAN_by": "O as an interstitial", "activation_energy_eV": {"r²SCAN": 0.02, "PBEsol": 0.07, "RPBE": 0.1}}, "along [010]": {"carried_in_r²SCAN_by": "O as an interstitial", "activation_energy_eV": {"r²SCAN": 1.63, "PBEsol": 1.28, "RPBE": 1.48}}, "along [-100]": {"carried_in_r²SCAN_by": "O as an interstitial", "activation_energy_eV": {"r²SCAN": 1.63, "PBEsol": 1.28, "RPBE": 1.48}}, "segregation_energy_eV_negative_if_bound": {"r²SCAN": -2.66, "PBEsol": -2.33, "RPBE": -2.42}, "easiest_top_over_the_lowest_state_in_the_perfect_crystal_eV": {"r²SCAN": -1.03, "PBEsol": -1.05, "RPBE": -0.94}, "easiest_direction_less_the_perfect_crystal_eV": {"r²SCAN": 1.61, "PBEsol": 1.21, "RPBE": 1.38}, "agreement": "The methods agree on the sign. In r²SCAN, PBEsol and RPBE the activation energy is higher along the interface. They span 0.40 eV, or 25% of the largest.", "with_the_segregation_energy_counted": {"about": "That difference plus the segregation energy is the change in the activation energy of the flux of O, while it's dilute and in equilibrium with the perfect crystal. A strongly bound one soon fills its sites, and then gains less.", "easiest_direction_less_the_perfect_crystal_eV": {"r²SCAN": -1.05, "PBEsol": -1.12, "RPBE": -1.04}, "agreement": "The methods agree on the sign. In r²SCAN, PBEsol and RPBE that flux has a lower activation energy along the interface. They span 0.08 eV, or 7% of the largest."}, "log10_rates": {"about": "The common logarithm of (kT/h) exp(−E/kT), per second, with that activation energy as E. The prefactor is assumed, and entropies and correlation are left out, so it may be off by a few powers of ten.", "at_100_C": {"easiest direction": {"r²SCAN": -9.1, "PBEsol": -4.4, "RPBE": -7.1, "spread": 4.7}, "perfect crystal": {"r²SCAN": 12.6, "PBEsol": 11.9, "RPBE": 11.5, "spread": 1.1}}, "at_400_C": {"easiest direction": {"r²SCAN": 0.9, "PBEsol": 3.6, "RPBE": 2.1, "spread": 2.7}, "perfect crystal": {"r²SCAN": 13.0, "PBEsol": 12.6, "RPBE": 12.4, "spread": 0.6}}}}, "structures": {"of": "O as an interstitial, at the interface, relaxed in r²SCAN", "cell_A": [[6.3013, 6.3013, 0.0], [-6.3013, 6.3013, 0.0], [-0.3913, -0.3913, 23.6406]], "interface_at_z_A": 11.82, "symbols": "Mo Mo Mo Mo Mo Mo Mo Mo Ti N Ti N Ti N Ti N Ti N Ti N Ti N Ti N Ti N Mo Mo Mo Mo Mo Mo Mo Mo Mo Mo Mo Mo Mo Mo Mo Mo Mo Mo Mo Mo Mo Mo Mo Mo Mo Mo Mo Mo Mo Mo Mo Mo Mo Mo Mo Mo Mo Mo Mo Mo Mo Mo Mo Mo Mo Mo Mo Mo Mo Mo Mo Mo Mo Mo Mo Mo Mo Mo Mo Mo Mo Mo Mo Mo Ti N Ti N Ti N Ti N Ti N Ti N Ti N Ti N Ti N Ti N Ti N Ti N Ti N Ti N Ti N Ti N Ti N Ti N Ti N Ti N Ti N Ti N Ti N Ti N Ti N Ti N Ti N Mo Mo O", "lowest_form_A": [[5.86, 5.15, 21.56], [5.78, -4.72, 21.58], [9.35, 1.66, 21.56], [2.71, -1.48, 21.5], [2.71, 1.81, 21.5], [9.28, -1.22, 21.51], [6.01, -1.49, 21.5], [6.02, 1.83, 21.51], [6.43, -4.07, 19.22], [6.33, -6.25, 19.46], [2.11, 0.07, 19.35], [2.19, -2.01, 19.34], [4.27, -2.09, 19.35], [4.25, -4.17, 19.46], [10.57, 0.07, 19.35], [10.54, -2.02, 19.36], [6.41, 4.2, 19.25], [6.34, 2.15, 19.35], [8.4, 2.21, 19.25], [8.48, 0.04, 19.36], [8.42, -2.08, 19.26], [2.19, 2.15, 19.35], [4.27, 2.18, 19.27], [4.27, 0.07, 19.15], [6.38, 0.07, 19.27], [6.35, -2.0, 19.35], [1.27, 0.2, 23.02], [7.55, -2.95, 22.98], [4.4, -2.93, 23.02], [4.39, 0.2, 22.93], [4.4, 3.33, 22.98], [10.69, 0.19, 23.16], [7.53, 0.2, 22.98], [7.54, 3.34, 22.99], [3.23, 2.17, 0.96], [9.51, -0.99, 0.97], [6.37, -0.97, 0.96], [6.36, 2.16, 0.96], [6.38, 5.31, 0.98], [6.38, -4.12, 0.98], [9.5, 2.18, 0.98], [3.23, -0.97, 0.96], [4.8, 3.74, 2.51], [11.1, 0.6, 2.55], [7.94, 0.6, 2.51], [7.95, 3.75, 2.52], [1.66, 0.6, 2.51], [7.95, -2.55, 2.5], [4.8, -2.54, 2.51], [4.8, 0.6, 2.49], [9.52, 2.18, 4.11], [3.23, -0.96, 4.11], [6.38, 5.33, 4.11], [6.38, -4.12, 4.1], [6.38, -0.96, 4.11], [6.38, 2.18, 4.12], [3.24, 2.18, 4.11], [9.53, -0.97, 4.11], [4.81, -2.52, 5.64], [4.82, 0.62, 5.67], [1.67, 0.61, 5.64], [7.97, -2.53, 5.64], [7.97, 0.61, 5.67], [7.97, 3.77, 5.67], [4.81, 3.77, 5.67], [11.11, 0.61, 5.64], [6.4, -0.92, 7.26], [6.39, 2.19, 7.26], [3.28, 2.2, 7.26], [9.55, -0.96, 7.24], [9.52, 2.19, 7.24], [3.26, -0.94, 7.24], [6.4, 5.32, 7.24], [6.39, -4.11, 7.16], [8.04, 0.52, 8.83], [8.08, 3.88, 8.76], [4.72, 3.84, 8.84], [11.21, 0.71, 8.69], [4.95, -2.62, 8.7], [4.73, 0.54, 8.87], [1.58, 0.75, 8.7], [7.85, -2.65, 8.72], [9.39, 2.18, 10.34], [2.38, 0.02, 10.99], [6.38, 5.18, 10.35], [6.4, -4.11, 10.55], [6.39, -0.54, 10.69], [6.44, 2.23, 10.04], [3.65, 2.19, 10.68], [10.42, -0.08, 11.01], [6.32, 2.12, 12.84], [6.36, 0.03, 12.87], [8.41, 0.13, 13.01], [8.45, -2.05, 13.04], [4.33, 4.21, 13.01], [4.23, 2.16, 12.86], [4.31, 0.11, 13.03], [4.25, -2.04, 13.01], [6.36, -2.1, 13.0], [6.34, -4.16, 12.89], [8.4, -4.14, 13.0], [2.16, 0.05, 13.01], [2.06, -2.14, 12.88], [8.45, 2.13, 13.0], [4.28, -4.14, 12.95], [10.56, 0.06, 13.02], [6.36, -6.22, 12.95], [6.33, 4.26, 12.99], [6.36, 0.06, 15.06], [6.35, -2.04, 15.08], [8.45, -2.05, 15.07], [2.16, 2.15, 15.08], [4.26, 2.16, 15.06], [4.25, 0.05, 15.06], [4.24, -2.06, 15.04], [4.25, -4.15, 15.08], [6.35, -4.15, 15.13], [0.05, 0.05, 15.08], [2.14, 0.04, 15.04], [2.15, -2.05, 15.06], [8.44, 2.17, 15.12], [8.46, 0.06, 15.08], [10.56, 0.06, 15.06], [10.56, -2.04, 15.08], [6.36, 4.24, 15.12], [6.35, 2.15, 15.04], [6.33, -2.02, 17.2], [6.35, -4.14, 17.19], [2.17, 2.13, 17.2], [2.14, 0.05, 17.21], [4.24, 0.04, 17.19], [4.25, -2.06, 17.21], [4.25, -4.16, 17.25], [10.56, 0.06, 17.23], [6.34, -6.24, 17.25], [6.36, 4.26, 17.2], [2.17, -2.02, 17.22], [8.46, 2.16, 17.2], [8.49, 0.06, 17.22], [8.46, -2.04, 17.19], [10.56, -2.01, 17.22], [4.25, 2.16, 17.19], [6.34, 2.14, 17.19], [6.36, 0.06, 17.19], [4.22, -1.82, 10.99], [8.57, -1.93, 11.02], [1.45, 9.85, 10.91]], "top_of_the_easiest_route_A": [[5.86, 5.15, 21.56], [5.78, -4.72, 21.58], [9.35, 1.66, 21.56], [2.71, -1.48, 21.5], [2.71, 1.81, 21.5], [9.28, -1.22, 21.51], [6.01, -1.49, 21.5], [6.02, 1.83, 21.51], [6.43, -4.07, 19.22], [6.33, -6.25, 19.46], [2.11, 0.07, 19.35], [2.19, -2.01, 19.34], [4.27, -2.09, 19.35], [4.25, -4.17, 19.46], [10.57, 0.07, 19.35], [10.54, -2.02, 19.36], [6.41, 4.2, 19.25], [6.34, 2.15, 19.35], [8.4, 2.21, 19.25], [8.48, 0.04, 19.36], [8.42, -2.08, 19.26], [2.19, 2.15, 19.35], [4.27, 2.18, 19.27], [4.27, 0.07, 19.15], [6.38, 0.07, 19.27], [6.35, -2.0, 19.35], [1.26, 0.18, 23.02], [7.54, -2.97, 22.98], [4.39, -2.94, 23.02], [4.39, 0.18, 22.94], [4.39, 3.31, 22.98], [10.68, 0.17, 23.17], [7.52, 0.18, 22.98], [7.53, 3.32, 22.99], [3.22, 2.13, 0.96], [9.49, -1.03, 0.96], [6.35, -1.0, 0.96], [6.35, 2.12, 0.96], [6.36, 5.27, 0.98], [6.37, -4.16, 0.98], [9.49, 2.14, 0.98], [3.21, -1.01, 0.97], [4.77, 3.69, 2.5], [11.07, 0.54, 2.56], [7.92, 0.54, 2.51], [7.93, 3.7, 2.52], [1.63, 0.54, 2.51], [7.93, -2.6, 2.5], [4.77, -2.6, 2.51], [4.78, 0.54, 2.49], [9.49, 2.11, 4.12], [3.2, -1.04, 4.11], [6.35, 5.25, 4.11], [6.35, -4.19, 4.09], [6.35, -1.04, 4.1], [6.35, 2.1, 4.1], [3.2, 2.1, 4.11], [9.5, -1.05, 4.11], [4.76, -2.62, 5.65], [4.77, 0.51, 5.67], [1.62, 0.51, 5.64], [7.93, -2.62, 5.63], [7.92, 0.52, 5.66], [7.93, 3.67, 5.67], [4.77, 3.66, 5.65], [11.06, 0.51, 5.66], [6.34, -1.03, 7.26], [6.38, 2.05, 7.2], [3.22, 2.06, 7.24], [9.48, -1.08, 7.2], [9.47, 2.09, 7.26], [3.19, -1.06, 7.27], [6.36, 5.2, 7.23], [6.35, -4.19, 7.16], [7.97, 0.47, 8.81], [8.0, 3.78, 8.88], [4.74, 3.57, 8.71], [11.12, 0.64, 8.72], [4.88, -2.77, 8.74], [4.66, 0.41, 8.87], [1.45, 0.64, 8.73], [7.8, -2.74, 8.7], [9.1, 2.16, 10.69], [2.23, -0.13, 10.99], [6.32, 4.86, 10.75], [6.32, -4.17, 10.57], [6.39, -0.74, 10.54], [6.35, 2.07, 10.01], [3.52, 2.12, 10.6], [10.5, 0.12, 11.2], [6.36, 2.2, 12.62], [6.37, 0.06, 12.82], [8.39, 0.14, 13.02], [8.48, -2.01, 13.0], [4.3, 4.22, 13.04], [4.24, 2.18, 12.83], [4.33, 0.13, 12.98], [4.26, -2.0, 13.02], [6.38, -2.06, 12.97], [6.37, -4.11, 12.92], [8.41, -4.12, 12.97], [2.16, 0.08, 13.02], [2.1, -2.07, 13.01], [8.47, 2.19, 12.87], [4.32, -4.07, 13.04], [10.57, 0.11, 13.16], [6.37, -6.15, 13.01], [6.35, 4.3, 12.88], [6.36, 0.1, 15.06], [6.36, -2.01, 15.07], [8.46, -2.02, 15.06], [2.18, 2.18, 15.08], [4.28, 2.17, 15.05], [4.26, 0.08, 15.04], [4.27, -2.02, 15.06], [4.25, -4.11, 15.12], [6.37, -4.12, 15.14], [0.07, 0.07, 15.12], [2.16, 0.08, 15.05], [2.16, -2.02, 15.08], [8.43, 2.18, 15.08], [8.46, 0.08, 15.09], [10.57, 0.09, 15.12], [10.56, -2.02, 15.09], [6.36, 4.25, 15.06], [6.36, 2.18, 15.03], [6.34, -2.01, 17.2], [6.36, -4.13, 17.2], [2.18, 2.15, 17.2], [2.15, 0.07, 17.21], [4.25, 0.06, 17.19], [4.26, -2.04, 17.21], [4.26, -4.14, 17.25], [10.57, 0.07, 17.25], [6.35, -6.24, 17.26], [6.36, 4.27, 17.18], [2.18, -2.01, 17.19], [8.46, 2.17, 17.19], [8.48, 0.07, 17.21], [8.46, -2.03, 17.19], [10.56, -2.01, 17.21], [4.26, 2.18, 17.18], [6.35, 2.16, 17.2], [6.37, 0.07, 17.18], [4.12, -1.92, 10.99], [8.69, -1.88, 10.97], [4.07, -7.42, 9.65]]}, "notes_on_the_results": {"doubts": ["For O as an interstitial, at the interface: the host can rebuild around it into a structure that is 0.58 eV lower in r²SCAN, at the relaxations' settings. That was set aside, so its forms here are only metastable, and a route through rebuilt ones might have a lower top.", "For O as an interstitial, in the perfect crystal: its path is nearly flat, and in r²SCAN, PBEsol and RPBE the point that the search took for its top lies under its lowest form, so the energies count from that point, and the barrier is the size of their difference."]}, "run_times": ["search for forms and paths on the learned potential PET-MAD, 60 runs (128 to 147 atoms): 2 to 2,824 s each on 8 vCPUs (AMD EPYC, AMD EPYC 9755, Intel Xeon).", "search for forms and paths on the learned potential PET-MAD, 5 runs (146 to 147 atoms): 3 to 4,521 s each on 16 vCPUs (AMD EPYC, AMD EPYC 9755, Intel Xeon, Intel Xeon 6975P-C).", "r²SCAN relaxations of forms, paths and saddles in the DFT code, 104 runs (128 to 147 atoms): 37 to 12,289 s each on 8 vCPUs (AMD EPYC, AMD EPYC 9755, Intel Xeon, Intel Xeon 6975P-C).", "r²SCAN single point, with a search for lower electronic states, in the DFT code, 10 runs (128 to 147 atoms): 33 to 58 s each on one H100.", "r²SCAN single point, with a search for lower electronic states, in the DFT code, 2 runs (128 to 146 atoms): 411 to 3,239 s each on 16 vCPUs (Intel Xeon).", "PBEsol stresses of the perfect crystal, for its lattice, in the DFT code (1 atoms): 5 s on 16 vCPUs (AMD EPYC).", "PBEsol single point, with a search for lower electronic states, in the DFT code, 6 runs (129 to 147 atoms): 27 to 53 s each on one H100.", "PBEsol single point, with a search for lower electronic states, in the DFT code, 3 runs (128 to 146 atoms): 219 to 540 s each on 16 vCPUs (AMD EPYC, Intel Xeon).", "RPBE stresses of the perfect crystal, for its lattice, in the DFT code (1 atoms): 4 s on 16 vCPUs (AMD EPYC).", "RPBE single point, with a search for lower electronic states, in the DFT code, 5 runs (129 to 147 atoms): 20 to 36 s each on one H100.", "RPBE single point, with a search for lower electronic states, in the DFT code, 4 runs (128 to 146 atoms): 174 to 619 s each on 16 vCPUs (AMD EPYC, Intel Xeon).", "r²SCAN relaxations of forms, paths and saddles in the DFT code, 62 runs (147 atoms): 2 to 88 s each on one H100.", "force constants on the learned potential PET-MAD, from which DFT's optimiser starts, 16 runs (147 atoms): 36 to 65 s each on 8 vCPUs (AMD EPYC, AMD EPYC 9755).", "r²SCAN single point, with a search for lower electronic states, in the DFT code (146 atoms): 46 s on one H200.", "PBEsol single point, with a search for lower electronic states, in the DFT code (146 atoms): 24 s on one H200.", "RPBE single point, with a search for lower electronic states, in the DFT code (146 atoms): 29 s on one H200."]}